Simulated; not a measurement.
{"step": "CH2N* → CH2* + N*", "face": "Mo(321)", "about": "Part of a network of reactions for the thermal atomic layer deposition of Mo on itself. The slab was cut from the crystal at rev-vdW-DF2's lattice (a = 3.149 Å), and is 8.2 Å thick, with its lowest 45% of atoms held. It has narrow (110) terraces, between close-packed steps. In rev-vdW-DF2's tests of this slab with Cl, CO and an adatom, a finer k-mesh than the energies' moved an energy of adsorption by up to 0.02 eV (0.9%), a wider cell (where the site was the same) by 0.010 eV (0.5%), and more held layers by 0.007 eV (0.4%), where the percentages are of those energies' mean size.", "method": "Plane-wave PAW DFT in our DFT code. rev-vdW-DF2 made the structures and vibrations, from starts that learned potentials proposed, and r²SCAN+rVV10, optB88-vdW and RPBE are single points on those structures. optB88-vdW is close kin to rev-vdW-DF2, so their agreement shows little, and RPBE has no dispersion, so it binds large fragments too weakly. A star marks what is adsorbed. Each fragment is alone in its cell on a clean face, where a film that grows is crowded and rough. Energies are electronic, with no zero-point energy unless they say so. The slab is Mo66, with its lowest 30 atoms held, in a cell of 1.11 nm² by 25 Å, with a dipole correction. Its k-mesh is 2×2 shifted for structures and 3×3 for energies, which are extrapolated from a Gaussian smearing of 0.2 eV. Each energy had a search for lower electronic states. rev-vdW-DF2's also tested for a magnet, and the other methods have spin only where it found one. Wavenumbers are with the slab held still, so by the reduced mass the stretch of a bond to one of its atoms is too low, by up to about half where that atom is much the lighter. Reactants and products are each at their lowest found, and apart, from runs that aren't among those timed here. Atoms count as bonded within 1.22 times the sum of their covalent radii plus 0.1 Å, and hollows of different stacking aren't told apart.", "search": "The learned potential PET-MAD began 18 scans and 40 guesses with the bonds half made, and refined the lowest, which it also tried at 24 other places. Another learned potential climbed from 32 copies of the lowest tops. DFT tried 1 of the lowest paths, and a lower one may exist. Moves between sites and conformers are taken to be faster than the step. One calculator jumped between all these structures, which is the likely cause of any warning on its trajectory's energy.", "known_errors": ["Against 15 barriers of small molecules on Ru, Rh, Ir and NiAl, derived from measurements (three are those of functionals that match molecular beams, one of them RPBE), the mean absolute error was 0.41 eV (46% of the mean size) in rev-vdW-DF2, 0.50 (55%) in r²SCAN+rVV10, 0.35 (39%) in optB88-vdW and 0.16 (18%) in RPBE. On average rev-vdW-DF2 put the 7 from the gas 0.56 eV (77%) too low, the 5 splittings on the surface 0.29 eV (31%) too low and the 3 recombinations 0.28 eV (22%) too high. In rev-vdW-DF2, 29 differences between them of over 0.2 eV (0.87 on average) were 58% off, and 86% had the right sign. So rev-vdW-DF2 missed our pass mark (0.2 eV and 25%, with differences under 50% off and 85% right in sign). RPBE met it. Trends between faces are barely tested. No measured case had a halogen, a precursor or a large ligand, or was on Mo or a silicide.", "A random 162 steps were searched again on PET-MAD alone, about three times as hard and from another seed. In rev-vdW-DF2 its top was over 0.1 eV lower (about 14% of a typical barrier) in 24, and that much higher in 11. Only 10 of the lower ones were converged saddles that lead to the products, and those were at most 0.5 eV lower.", "As a test of the program alone, VASP made r²SCAN+rVV10 single points on the same structures for 1099 steps of smaller fragments without spin. Its barriers differed from our DFT code's by a mean 0.004 eV (0.6% of their mean size), and by at most 0.03."], "outcome": "The top is a saddle that was converged on DFT's forces, with a negative curvature along its mode. DFT relaxations from its two sides gave the structures before and after it. Those could stop at 0.05 eV/Å, so either may be a shelf and no true minimum.", "top_above_the_reactants_eV": {"rev-vdW-DF2": 0.66, "r²SCAN+rVV10": 0.71, "optB88-vdW": 0.66, "RPBE": 0.68, "range": "0.05 eV, 7% of their mean size (0.05 eV without RPBE)"}, "reaction_energy_eV": {"rev-vdW-DF2": -0.16, "r²SCAN+rVV10": -0.28, "optB88-vdW": -0.2, "RPBE": -0.35, "range": "0.19 eV, 77% of their mean size (0.12 eV without RPBE)", "signs": "agree"}, "rates": {"about": "By transition-state theory, at kT/h over the highest in free energy of the top and the two sides, with no tunnelling, diffusion or count of equivalent paths. Where two fragments meet, a constant is per site, and is to be multiplied by both coverages. The adsorbate's atoms vibrate harmonically on a rigid slab, with imaginary modes and those under 50 cm⁻¹ raised to that, which understates the entropy of what is loosely bound.", "°C": [200, 300, 400], "forward": {"rev-vdW-DF2_zero_point_change_to_the_top_eV": -0.08, "rev-vdW-DF2_prefactor_over_the_top_at_300_°C_per_s": "1.2e+13", "log10_rate_constant_per_s": {"rev-vdW-DF2": [6.9, 8.0, 8.8], "r²SCAN+rVV10": [6.3, 7.6, 8.5], "optB88-vdW": [6.9, 8.0, 8.8], "RPBE": [6.7, 7.9, 8.7], "range": [0.6, 0.4, 0.3], "range_without_RPBE": [0.6, 0.4, 0.3]}}, "backward": {"rev-vdW-DF2_zero_point_change_to_the_top_eV": 0.02, "rev-vdW-DF2_prefactor_over_the_top_at_300_°C_per_s": "3.6e+12", "log10_rate_constant_per_s": {"rev-vdW-DF2": [3.6, 5.1, 6.2], "r²SCAN+rVV10": [1.8, 3.6, 5.0], "optB88-vdW": [3.2, 4.8, 5.9], "RPBE": [1.4, 3.3, 4.7], "range": [2.2, 1.8, 1.5], "range_without_RPBE": [1.8, 1.5, 1.2]}}}, "in_rev-vdW-DF2": {"apart": {"CH2N*": "C to 3 Mo; N to 3 Mo", "CH2*": "C to 3 Mo; H to 1 Mo", "N*": "N to 3 Mo"}, "along_the_path": {"before": {"eV_against_the_top_on_the_structures_mesh": -0.67, "parting_C1–N4_Å": 1.43, "bonded": "C to 3 Mo; N to 3 Mo"}, "top": {"eV_against_the_top_on_the_structures_mesh": 0.0, "parting_C1–N4_Å": 1.99, "bonded": "C to 3 Mo; N to 3 Mo"}, "after": {"eV_against_the_top_on_the_structures_mesh": -0.17, "parting_C1–N4_Å": 2.48, "bonded": "C to 3 Mo; H to 1 Mo; N to 3 Mo"}}, "at_the_top": {"bonds_to_the_slab_Å": {"C1–Mo(s)": [2.21, 2.26, 2.31], "N4–Mo(s)": [1.99, 1.99, 2.12]}, "own_bonds_Å": {"C1–H2": 1.12, "C1–H3": 1.11}, "bader_charge_e": -1.56, "bader_charges_e": {"C1": -0.56, "H2": 0.04, "H3": 0.07, "N4": -1.11}, "work_function_eV": {"clean": 4.45, "with_it": 4.39}, "d_band_centre_of_the_bonded_atoms_when_clean_eV": -0.19, "largest_move_of_a_slab_atom_Å": 0.22, "wavenumbers_cm-1": "415i 311 323 354 418 487 491 743 867 1248 2729 2889", "structure_Å": "C1 0.00 0.00 0.58; H2 0.75 -0.64 1.12; H3 -0.53 0.60 1.36; N4 -1.38 -1.44 0.60; Mo(s) -1.06 -0.68 -1.35; Mo(s) 1.85 -0.15 -0.71; Mo(s) -0.09 1.81 -0.69; Mo(s) -3.29 -1.40 0.07; Mo(s) -1.01 -3.31 0.01"}}, "run_times": ["a search for a fragment's poses with the learned potential PET-MAD (70 atoms): 124 s on 16 vCPUs (AMD EPYC).", "a search for a step's saddles with the learned potential PET-MAD (70 atoms): 278 s on 16 vCPUs (Intel Xeon).", "rev-vdW-DF2 search for a saddle and its ends in our DFT code, with the learned potential PET-MAD choosing the steps (70 atoms): 223 s on 16 vCPUs (AMD EPYC).", "rev-vdW-DF2 relaxation of a slab in our DFT code (66 atoms): 29 s on 16 vCPUs (AMD EPYC).", "rev-vdW-DF2 single point on a slab in our DFT code, with a search for lower electronic states, 3 runs (66 to 70 atoms): 16 to 614 s each on 16 vCPUs (AMD EPYC, Intel Xeon).", "r²SCAN+rVV10 single point on a slab in our DFT code, with a search for lower electronic states, 2 runs (66 to 70 atoms): 117 to 151 s each on 16 vCPUs (AMD EPYC).", "optB88-vdW single point on a slab in our DFT code, with a search for lower electronic states, 2 runs (66 to 70 atoms): 36 to 51 s each on 16 vCPUs (AMD EPYC).", "RPBE single point on a slab in our DFT code, with a search for lower electronic states, 2 runs (66 to 70 atoms): 34 to 46 s each on 16 vCPUs (AMD EPYC).", "searches for saddles and their ends with a learned potential, and not DFT (70 atoms): 18 s on one shared H100.", "rev-vdW-DF2 force constants of an adsorbate by finite differences in our DFT code (70 atoms): 811 s on 16 vCPUs (Intel Xeon)."]}